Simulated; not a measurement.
{"series": "On surfaces of HfF₄, CCl₄ hands one Cl to a metal atom, and leaves with one of the surface's halogen atoms", "what_changes": "the face or the site", "about": "These values are gathered from the members' own records, and the series may have further members that aren't given here. A pair of members is compared in the methods that have both. The methods disagree on it if two put it in opposite orders, each by more than any stated margin, and it's otherwise too close to tell if one is within that margin. Signs are counted likewise. A percentage is null where the mean size is within the margin. Agreement between methods doesn't show that they're right.", "quantities": [{"quantity": "the barrier from the lowest earlier minimum on the surface to the saddle, in eV", "methods_and_checks": ["A model of a step in thermal atomic layer etching. Materials and reagents are varied systematically, so this pair needn't be a known or workable etch. A star marks what is bound to the surface. Each gas is the one written molecule, though some would condense or form dimers, as those of Al and Ga do strongly. Plane-wave PAW DFT on slabs in the DFT code, with no zero-point terms. A learned potential proposed the structures, r²SCAN+rVV10 converged them, and any other method is a single point on those. This sort missed our check against the temperatures at which chlorosilanes begin to exchange Cl for F on fluoride powders, which tests only an order. Over 14 cases, the path's highest point over the free reagent in r²SCAN+rVV10 put 16 of 22 like pairs (73%) in the measured order, where the mark was 75% and chance gives 50%. No other reagent or sort of surface was tested. Si(CH₃)₄, which doesn't react, lay above SiCl₄ on 5 of the 5 fluorides that have both values, where the mark was 5 of 6. No single step's measured barrier was found. RPBE has no dispersion term, so can put a state that dispersion binds, as it does a large adsorbed molecule, far too high. The methods' agreement is therefore also counted without it. A search with twice the effort and another seed led DFT to a highest saddle or a product over 0.1 eV lower in 8 of 28 repeated cases (by up to 1.19 eV), and to another sort of outcome in 3. On bare oxides alone, it found a lower one in 4 of 7. "], "members": [{"member": "HfF₄(100)", "note": "F* + CCl₄ → Cl* + CFCl₃. C goes to a terminal F of the same Hf atom. On its way CCl₃ is held as a cation, with a Bader charge of +0.9. In r²SCAN+rVV10 this path's own products lie 0.2 eV above the saddle.", "r²SCAN+rVV10": 0.45, "HSE06-D3(BJ)": 0.55, "rev-vdW-DF2": 0.52, "RPBE": 0.6, "ωB97M-V": 0.64}, {"member": "amorphous HfF₄", "note": "F* + CCl₄ → Cl* + CFCl₃. C goes to a terminal F of the same Hf atom. On its way CCl₃ is held as a cation, with a Bader charge of +0.8. Its own record lists a doubt. Its saddle is very loose, or another motion's.", "r²SCAN+rVV10": 0.48, "HSE06-D3(BJ)": 0.71, "rev-vdW-DF2": 0.54, "RPBE": 0.74, "ωB97M-V": 0.73}], "agreement": {"margin": 0.03, "all methods but RPBE": {"on_each_member's_sign": {"agree": 2, "disagree": 0}, "on_each_pair's_order": {"agree": 0, "disagree": 0, "too_close_to_tell": 1}}, "all methods": {"on_each_member's_sign": {"agree": 2, "disagree": 0}, "on_each_pair's_order": {"agree": 0, "disagree": 0, "too_close_to_tell": 1}}, "HSE06-D3(BJ) against r²SCAN+rVV10": {"on_each_member's_sign": {"agree": 2, "disagree": 0}, "on_each_pair's_order": {"agree": 0, "disagree": 0, "too_close_to_tell": 1}, "mean_difference": 0.165, "mean_absolute_difference_as_percent_of_the_mean_size": 35.5, "mean_absolute_difference_in_changes_between_members_as_percent_of_their_mean_size": null}, "rev-vdW-DF2 against r²SCAN+rVV10": {"on_each_member's_sign": {"agree": 2, "disagree": 0}, "on_each_pair's_order": {"agree": 0, "disagree": 0, "too_close_to_tell": 1}, "mean_difference": 0.065, "mean_absolute_difference_as_percent_of_the_mean_size": 14.0, "mean_absolute_difference_in_changes_between_members_as_percent_of_their_mean_size": null}, "ωB97M-V against r²SCAN+rVV10": {"on_each_member's_sign": {"agree": 2, "disagree": 0}, "on_each_pair's_order": {"agree": 0, "disagree": 0, "too_close_to_tell": 1}, "mean_difference": 0.22, "mean_absolute_difference_as_percent_of_the_mean_size": 47.3, "mean_absolute_difference_in_changes_between_members_as_percent_of_their_mean_size": null}, "RPBE against r²SCAN+rVV10": {"on_each_member's_sign": {"agree": 2, "disagree": 0}, "on_each_pair's_order": {"agree": 0, "disagree": 0, "too_close_to_tell": 1}, "mean_difference": 0.205, "mean_absolute_difference_as_percent_of_the_mean_size": 44.1, "mean_absolute_difference_in_changes_between_members_as_percent_of_their_mean_size": null}}}, {"quantity": "the largest rise on the whole way from the reactants to the products, any desorption included, in eV", "methods_and_checks": ["A model of a step in thermal atomic layer etching. Materials and reagents are varied systematically, so this pair needn't be a known or workable etch. A star marks what is bound to the surface. Each gas is the one written molecule, though some would condense or form dimers, as those of Al and Ga do strongly. Plane-wave PAW DFT on slabs in the DFT code, with no zero-point terms. A learned potential proposed the structures, r²SCAN+rVV10 converged them, and any other method is a single point on those. This sort missed our check against the temperatures at which chlorosilanes begin to exchange Cl for F on fluoride powders, which tests only an order. Over 14 cases, the path's highest point over the free reagent in r²SCAN+rVV10 put 16 of 22 like pairs (73%) in the measured order, where the mark was 75% and chance gives 50%. No other reagent or sort of surface was tested. Si(CH₃)₄, which doesn't react, lay above SiCl₄ on 5 of the 5 fluorides that have both values, where the mark was 5 of 6. No single step's measured barrier was found. RPBE has no dispersion term, so can put a state that dispersion binds, as it does a large adsorbed molecule, far too high. The methods' agreement is therefore also counted without it. A search with twice the effort and another seed led DFT to a highest saddle or a product over 0.1 eV lower in 8 of 28 repeated cases (by up to 1.19 eV), and to another sort of outcome in 3. On bare oxides alone, it found a lower one in 4 of 7. "], "members": [{"member": "HfF₄(100)", "note": "F* + CCl₄ → Cl* + CFCl₃. C goes to a terminal F of the same Hf atom. On its way CCl₃ is held as a cation, with a Bader charge of +0.9. In r²SCAN+rVV10 this path's own products lie 0.2 eV above the saddle.", "r²SCAN+rVV10": 0.6, "HSE06-D3(BJ)": 0.55, "rev-vdW-DF2": 0.52, "RPBE": 1.28, "ωB97M-V": 0.64}, {"member": "amorphous HfF₄", "note": "F* + CCl₄ → Cl* + CFCl₃. C goes to a terminal F of the same Hf atom. On its way CCl₃ is held as a cation, with a Bader charge of +0.8. Its own record lists a doubt. Its saddle is very loose, or another motion's.", "r²SCAN+rVV10": 0.48, "HSE06-D3(BJ)": 0.71, "rev-vdW-DF2": 0.54, "RPBE": 1.15, "ωB97M-V": 0.73}], "agreement": {"margin": 0.03, "all methods but RPBE": {"on_each_member's_sign": {"agree": 2, "disagree": 0}, "on_each_pair's_order": {"agree": 0, "disagree": 1}}, "all methods": {"on_each_member's_sign": {"agree": 2, "disagree": 0}, "on_each_pair's_order": {"agree": 0, "disagree": 1}}, "HSE06-D3(BJ) against r²SCAN+rVV10": {"on_each_member's_sign": {"agree": 2, "disagree": 0}, "on_each_pair's_order": {"agree": 0, "disagree": 1}, "mean_difference": 0.09, "mean_absolute_difference_as_percent_of_the_mean_size": 25.9, "mean_absolute_difference_in_changes_between_members_as_percent_of_their_mean_size": 233.3}, "rev-vdW-DF2 against r²SCAN+rVV10": {"on_each_member's_sign": {"agree": 2, "disagree": 0}, "on_each_pair's_order": {"agree": 0, "disagree": 0, "too_close_to_tell": 1}, "mean_difference": -0.01, "mean_absolute_difference_as_percent_of_the_mean_size": 13.0, "mean_absolute_difference_in_changes_between_members_as_percent_of_their_mean_size": 116.7}, "ωB97M-V against r²SCAN+rVV10": {"on_each_member's_sign": {"agree": 2, "disagree": 0}, "on_each_pair's_order": {"agree": 0, "disagree": 1}, "mean_difference": 0.145, "mean_absolute_difference_as_percent_of_the_mean_size": 26.9, "mean_absolute_difference_in_changes_between_members_as_percent_of_their_mean_size": 175.0}, "RPBE against r²SCAN+rVV10": {"on_each_member's_sign": {"agree": 2, "disagree": 0}, "on_each_pair's_order": {"agree": 1, "disagree": 0}, "mean_difference": 0.675, "mean_absolute_difference_as_percent_of_the_mean_size": 125.0, "mean_absolute_difference_in_changes_between_members_as_percent_of_their_mean_size": 8.3}}}, {"quantity": "the saddle's energy from the gas, in eV", "methods_and_checks": ["A model of a step in thermal atomic layer etching. Materials and reagents are varied systematically, so this pair needn't be a known or workable etch. A star marks what is bound to the surface. Each gas is the one written molecule, though some would condense or form dimers, as those of Al and Ga do strongly. Plane-wave PAW DFT on slabs in the DFT code, with no zero-point terms. A learned potential proposed the structures, r²SCAN+rVV10 converged them, and any other method is a single point on those. This sort missed our check against the temperatures at which chlorosilanes begin to exchange Cl for F on fluoride powders, which tests only an order. Over 14 cases, the path's highest point over the free reagent in r²SCAN+rVV10 put 16 of 22 like pairs (73%) in the measured order, where the mark was 75% and chance gives 50%. No other reagent or sort of surface was tested. Si(CH₃)₄, which doesn't react, lay above SiCl₄ on 5 of the 5 fluorides that have both values, where the mark was 5 of 6. No single step's measured barrier was found. RPBE has no dispersion term, so can put a state that dispersion binds, as it does a large adsorbed molecule, far too high. The methods' agreement is therefore also counted without it. A search with twice the effort and another seed led DFT to a highest saddle or a product over 0.1 eV lower in 8 of 28 repeated cases (by up to 1.19 eV), and to another sort of outcome in 3. On bare oxides alone, it found a lower one in 4 of 7. "], "members": [{"member": "HfF₄(100)", "note": "F* + CCl₄ → Cl* + CFCl₃. C goes to a terminal F of the same Hf atom. On its way CCl₃ is held as a cation, with a Bader charge of +0.9. In r²SCAN+rVV10 this path's own products lie 0.2 eV above the saddle.", "r²SCAN+rVV10": -0.18, "HSE06-D3(BJ)": 0.07, "rev-vdW-DF2": 0.14, "RPBE": 1.28, "ωB97M-V": 0.06}, {"member": "amorphous HfF₄", "note": "F* + CCl₄ → Cl* + CFCl₃. C goes to a terminal F of the same Hf atom. On its way CCl₃ is held as a cation, with a Bader charge of +0.8. Its own record lists a doubt. Its saddle is very loose, or another motion's.", "r²SCAN+rVV10": -0.01, "HSE06-D3(BJ)": 0.26, "rev-vdW-DF2": 0.2, "RPBE": 1.15, "ωB97M-V": 0.24}], "agreement": {"margin": 0.03, "all methods but RPBE": {"on_each_member's_sign": {"agree": 0, "disagree": 1, "too_close_to_tell": 1}, "on_each_pair's_order": {"agree": 1, "disagree": 0}}, "all methods": {"on_each_member's_sign": {"agree": 0, "disagree": 1, "too_close_to_tell": 1}, "on_each_pair's_order": {"agree": 0, "disagree": 1}}, "HSE06-D3(BJ) against r²SCAN+rVV10": {"on_each_member's_sign": {"agree": 0, "disagree": 1, "too_close_to_tell": 1}, "on_each_pair's_order": {"agree": 1, "disagree": 0}, "mean_difference": 0.26, "mean_absolute_difference_as_percent_of_the_mean_size": 273.7, "mean_absolute_difference_in_changes_between_members_as_percent_of_their_mean_size": 11.8}, "rev-vdW-DF2 against r²SCAN+rVV10": {"on_each_member's_sign": {"agree": 0, "disagree": 1, "too_close_to_tell": 1}, "on_each_pair's_order": {"agree": 1, "disagree": 0}, "mean_difference": 0.265, "mean_absolute_difference_as_percent_of_the_mean_size": 278.9, "mean_absolute_difference_in_changes_between_members_as_percent_of_their_mean_size": 64.7}, "ωB97M-V against r²SCAN+rVV10": {"on_each_member's_sign": {"agree": 0, "disagree": 1, "too_close_to_tell": 1}, "on_each_pair's_order": {"agree": 1, "disagree": 0}, "mean_difference": 0.245, "mean_absolute_difference_as_percent_of_the_mean_size": 257.9, "mean_absolute_difference_in_changes_between_members_as_percent_of_their_mean_size": 5.9}, "RPBE against r²SCAN+rVV10": {"on_each_member's_sign": {"agree": 0, "disagree": 1, "too_close_to_tell": 1}, "on_each_pair's_order": {"agree": 0, "disagree": 1}, "mean_difference": 1.31, "mean_absolute_difference_as_percent_of_the_mean_size": 1378.9, "mean_absolute_difference_in_changes_between_members_as_percent_of_their_mean_size": 176.5}}}, {"quantity": "the adsorption energy, in eV", "methods_and_checks": ["A model of a step in thermal atomic layer etching. Materials and reagents are varied systematically, so this pair needn't be a known or workable etch. A star marks what is bound to the surface. Each gas is the one written molecule, though some would condense or form dimers, as those of Al and Ga do strongly. Plane-wave PAW DFT on slabs in the DFT code, with no zero-point terms. A learned potential proposed the structures, r²SCAN+rVV10 converged them, and any other method is a single point on those. This sort missed our check against the temperatures at which chlorosilanes begin to exchange Cl for F on fluoride powders, which tests only an order. Over 14 cases, the path's highest point over the free reagent in r²SCAN+rVV10 put 16 of 22 like pairs (73%) in the measured order, where the mark was 75% and chance gives 50%. No other reagent or sort of surface was tested. Si(CH₃)₄, which doesn't react, lay above SiCl₄ on 5 of the 5 fluorides that have both values, where the mark was 5 of 6. No single step's measured barrier was found. RPBE has no dispersion term, so can put a state that dispersion binds, as it does a large adsorbed molecule, far too high. The methods' agreement is therefore also counted without it. A search with twice the effort and another seed led DFT to a highest saddle or a product over 0.1 eV lower in 8 of 28 repeated cases (by up to 1.19 eV), and to another sort of outcome in 3. On bare oxides alone, it found a lower one in 4 of 7. "], "members": [{"member": "HfF₄(100)", "note": "F* + CCl₄ → Cl* + CFCl₃.", "r²SCAN+rVV10": -0.63, "HSE06-D3(BJ)": -0.48, "rev-vdW-DF2": -0.38, "RPBE": 0.68, "ωB97M-V": -0.58}, {"member": "amorphous HfF₄", "note": "F* + CCl₄ → Cl* + CFCl₃. Its own record lists a doubt.", "r²SCAN+rVV10": -0.49, "HSE06-D3(BJ)": -0.45, "rev-vdW-DF2": -0.34, "RPBE": 0.41, "ωB97M-V": -0.49}], "agreement": {"margin": 0.03, "all methods but RPBE": {"on_each_member's_sign": {"agree": 2, "disagree": 0}, "on_each_pair's_order": {"agree": 0, "disagree": 0, "too_close_to_tell": 1}}, "all methods": {"on_each_member's_sign": {"agree": 0, "disagree": 2}, "on_each_pair's_order": {"agree": 0, "disagree": 1}}, "HSE06-D3(BJ) against r²SCAN+rVV10": {"on_each_member's_sign": {"agree": 2, "disagree": 0}, "on_each_pair's_order": {"agree": 0, "disagree": 0, "too_close_to_tell": 1}, "mean_difference": 0.095, "mean_absolute_difference_as_percent_of_the_mean_size": 17.0, "mean_absolute_difference_in_changes_between_members_as_percent_of_their_mean_size": 78.6}, "rev-vdW-DF2 against r²SCAN+rVV10": {"on_each_member's_sign": {"agree": 2, "disagree": 0}, "on_each_pair's_order": {"agree": 1, "disagree": 0}, "mean_difference": 0.2, "mean_absolute_difference_as_percent_of_the_mean_size": 35.7, "mean_absolute_difference_in_changes_between_members_as_percent_of_their_mean_size": 71.4}, "ωB97M-V against r²SCAN+rVV10": {"on_each_member's_sign": {"agree": 2, "disagree": 0}, "on_each_pair's_order": {"agree": 1, "disagree": 0}, "mean_difference": 0.025, "mean_absolute_difference_as_percent_of_the_mean_size": 4.5, "mean_absolute_difference_in_changes_between_members_as_percent_of_their_mean_size": 35.7}, "RPBE against r²SCAN+rVV10": {"on_each_member's_sign": {"agree": 0, "disagree": 2}, "on_each_pair's_order": {"agree": 0, "disagree": 1}, "mean_difference": 1.1, "mean_absolute_difference_as_percent_of_the_mean_size": 197.3, "mean_absolute_difference_in_changes_between_members_as_percent_of_their_mean_size": 292.9}}}, {"quantity": "the reaction energy, in eV", "methods_and_checks": ["A model of a step in thermal atomic layer etching. Materials and reagents are varied systematically, so this pair needn't be a known or workable etch. A star marks what is bound to the surface. Each gas is the one written molecule, though some would condense or form dimers, as those of Al and Ga do strongly. Plane-wave PAW DFT on slabs in the DFT code, with no zero-point terms. A learned potential proposed the structures, r²SCAN+rVV10 converged them, and any other method is a single point on those. This sort missed our check against the temperatures at which chlorosilanes begin to exchange Cl for F on fluoride powders, which tests only an order. Over 14 cases, the path's highest point over the free reagent in r²SCAN+rVV10 put 16 of 22 like pairs (73%) in the measured order, where the mark was 75% and chance gives 50%. No other reagent or sort of surface was tested. Si(CH₃)₄, which doesn't react, lay above SiCl₄ on 5 of the 5 fluorides that have both values, where the mark was 5 of 6. No single step's measured barrier was found. RPBE has no dispersion term, so can put a state that dispersion binds, as it does a large adsorbed molecule, far too high. The methods' agreement is therefore also counted without it. A search with twice the effort and another seed led DFT to a highest saddle or a product over 0.1 eV lower in 8 of 28 repeated cases (by up to 1.19 eV), and to another sort of outcome in 3. On bare oxides alone, it found a lower one in 4 of 7. "], "members": [{"member": "HfF₄(100)", "note": "F* + CCl₄ → Cl* + CFCl₃.", "r²SCAN+rVV10": -0.02, "HSE06-D3(BJ)": -0.03, "rev-vdW-DF2": 0.08, "RPBE": 0.14, "ωB97M-V": 0.01}, {"member": "amorphous HfF₄", "note": "F* + CCl₄ → Cl* + CFCl₃. Its own record lists a doubt.", "r²SCAN+rVV10": -0.08, "HSE06-D3(BJ)": -0.08, "rev-vdW-DF2": 0.05, "RPBE": 0.11, "ωB97M-V": -0.04}], "agreement": {"margin": 0.03, "all methods but RPBE": {"on_each_member's_sign": {"agree": 0, "disagree": 1, "too_close_to_tell": 1}, "on_each_pair's_order": {"agree": 0, "disagree": 0, "too_close_to_tell": 1}}, "all methods": {"on_each_member's_sign": {"agree": 0, "disagree": 1, "too_close_to_tell": 1}, "on_each_pair's_order": {"agree": 0, "disagree": 0, "too_close_to_tell": 1}}, "HSE06-D3(BJ) against r²SCAN+rVV10": {"on_each_member's_sign": {"agree": 1, "disagree": 0, "too_close_to_tell": 1}, "on_each_pair's_order": {"agree": 1, "disagree": 0}, "mean_difference": -0.005, "mean_absolute_difference_as_percent_of_the_mean_size": 10.0, "mean_absolute_difference_in_changes_between_members_as_percent_of_their_mean_size": 16.7}, "rev-vdW-DF2 against r²SCAN+rVV10": {"on_each_member's_sign": {"agree": 0, "disagree": 1, "too_close_to_tell": 1}, "on_each_pair's_order": {"agree": 0, "disagree": 0, "too_close_to_tell": 1}, "mean_difference": 0.115, "mean_absolute_difference_as_percent_of_the_mean_size": 230.0, "mean_absolute_difference_in_changes_between_members_as_percent_of_their_mean_size": 50.0}, "ωB97M-V against r²SCAN+rVV10": {"on_each_member's_sign": {"agree": 1, "disagree": 0, "too_close_to_tell": 1}, "on_each_pair's_order": {"agree": 1, "disagree": 0}, "mean_difference": 0.035, "mean_absolute_difference_as_percent_of_the_mean_size": 70.0, "mean_absolute_difference_in_changes_between_members_as_percent_of_their_mean_size": 16.7}, "RPBE against r²SCAN+rVV10": {"on_each_member's_sign": {"agree": 0, "disagree": 1, "too_close_to_tell": 1}, "on_each_pair's_order": {"agree": 0, "disagree": 0, "too_close_to_tell": 1}, "mean_difference": 0.175, "mean_absolute_difference_as_percent_of_the_mean_size": 350.0, "mean_absolute_difference_in_changes_between_members_as_percent_of_their_mean_size": 50.0}}}]}